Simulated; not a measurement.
{"formula": "CrAsO4", "space_group": "Pnma", "property": "electric field gradients and quadrupole couplings", "method": {"name": "r²SCAN+U (U = 1 eV on Cr)", "program": "dft", "known_error": "In our tests on 74 crystals, none a known magnet or with a U, 83 quadrupole couplings lay typically 10% from the measured ones, but small ones can be far off, and in four salts with nearly degenerate d orbitals Fe's Mössbauer splittings were mostly 1.6 to 3 times too large."}, "notes": ["The gradients are for atoms at rest. Vzz is the tensor's principal value of largest size. A coupling is the size of eQVzz/h, for the isotope's tabulated quadrupole moment Q (Stone, IAEA, INDC(NDS)-0833, 2021). A site's number counts its element's sites in the structure's order.", "The gradients are those of the magnetic state, whose order, uneven filling of the orbitals or slight distortion can give a site a gradient or an asymmetry that the structure's symmetry forbids. Where it makes a site's atoms differ, the largest is given. An NQR line leaves out the hyperfine field of that order, which would split it.", "The remaining notes are on the crystal's structure and ground state.", "A real form can lie above another if it is made at high pressure or temperature. DFT can also misrank two forms, as r²SCAN puts rutile above anatase, and hcp Co above bcc.", "In our tests on oxides, the gap in r²SCAN with a U missed measured ones by 0.5 eV on average, and was about as often too wide as too narrow.", "r²SCAN+U can choose the wrong magnetic order, or give one to a crystal that really has none."], "caution": "The crystal's structure or ground state is in some doubt; see the notes after the results.", "values": {"sites": {"Cr": {"Vzz_1e21_V_per_m2": -6.29, "asymmetry": 0.73, "isotope": "53Cr", "quadrupole_coupling_size_MHz": 22.8, "highest_NQR_line_MHz": 12.4}, "As": {"Vzz_1e21_V_per_m2": -5.5, "asymmetry": 0.47, "Vzz_axis": "along b", "isotope": "75As", "quadrupole_coupling_size_MHz": 41.4, "highest_NQR_line_MHz": 21.4}, "O1": {"Vzz_1e21_V_per_m2": 13.5, "asymmetry": 0.71, "isotope": "17O", "quadrupole_coupling_size_MHz": 8.38, "highest_NQR_line_MHz": 2.33}, "O2": {"Vzz_1e21_V_per_m2": 12.5, "asymmetry": 0.7, "isotope": "17O", "quadrupole_coupling_size_MHz": 7.75, "highest_NQR_line_MHz": 2.16}, "O3": {"Vzz_1e21_V_per_m2": 13.4, "asymmetry": 0.47, "isotope": "17O", "quadrupole_coupling_size_MHz": 8.28, "highest_NQR_line_MHz": 2.39}}}, "structure": {"cell": {"a": 8.991, "b": 6.28, "c": 4.778}, "sites": [["Cr", "4a", 0, 0, 0], ["As", "4c", 0.1807, 0.25, 0.4775], ["O", "4c", 0.1144, 0.25, 0.8164], ["O", "4c", 0.3706, 0.25, 0.4126], ["O", "8d", 0.1253, 0.0246, 0.3269]], "relaxed_in": "r²SCAN+U (U = 1 eV on Cr)", "starting_structure": "a calculated one from the Materials Project"}, "ground_state": {"method": "r²SCAN+U", "program": "dft", "energy_above_hull_meV_per_atom": 19, "magnetic_order": "ferromagnetic", "kind_of_order_is_decided_in_this_method": false}, "notes_on_the_results": {"notes": ["By Löwdin's projections, As's p orbital along the axis of Vzz holds 0.64 electrons, and the two across it 0.66 each on average. These counts move charge from anions to cations, so they compare only between sites with like neighbours, and to about 0.03 electron. So small an imbalance says little about the gradient.", "The remaining notes are on the crystal's structure and ground state.", "The crystal lies 19 meV per atom above another structure of this formula, one from our own calculations in space group Pbcn.", "The magnetic order is undecided, since the lowest states are too close to rank with confidence.", "The gap depends on the order: in r²SCAN+U and on the same k-points, another state, with opposed spins and no net moment, has a gap that is 0.28 eV wider."]}, "run_times": {"this_property": ["r²SCAN+U single point with electric field gradients (24 atoms, 144 k-points, spin-polarised): 24 s on 16 vCPUs (AMD EPYC).", "r²SCAN+U single point (24 atoms, 144 k-points, spin-polarised): 49 s on 16 vCPUs (Intel Xeon).", "Together these used 19 vCPU-minutes."]}}